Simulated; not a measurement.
{"formula": "Ti5Ge4", "space_group": "P4_12_12", "property": "relaxed structure and formation energy", "method": {"name": "r²SCAN", "program": "dft", "known_error": "On alloys and other crystals with few anions or none in our tests, it missed measured formation enthalpies by 0.05 eV per atom and volumes by 1.5% on average. Its competing phases and elements may have used any of our builds. Put on one zero, their energies agreed within 0.13 meV per atom in nine of ten, but about one magnetic run in fifty ended in another state."}, "notes": ["A learned potential took the relaxation's first steps, and DFT finished it. No distortion of lower symmetry was looked for, except any that an order of spins or orbitals brings, so the crystal may be unstable against one.", "The hull is built from a list of measured and predicted phases of these elements, in the same method. Most of those were relaxed by a learned potential and then loosely by DFT, which in a few left the potential's cell as it was.", "In our tests the cohesive energies of 22 transition metals missed by 0.4 eV per atom on average, and a compound carries its elements' errors in proportion.", "The states at the Fermi level are averaged over about 0.1 eV.", "A label such as Ti1 counts that element's sites, in the structure's order.", "The formation energy is relative to ω-Ti (lower in r²SCAN than its usual form) and diamond Ge."], "caution": "Some of these results are doubtful; see the notes after them.", "values": {"formation_energy_eV_per_atom": -0.734, "energy_above_hull_meV_per_atom": 0, "cohesive_energy_eV_per_atom": 5.06, "band_gap_eV": 0.0, "states_at_fermi_level_per_eV_per_atom": 0.66, "unenhanced_sommerfeld_coefficient_mJ_per_K2_per_mol_of_atoms": 1.55, "density_g_per_cm3": 6.11, "volume_Å3_per_atom": 15.99, "magnetic_order": "none", "dimensions_of_bonding": 3, "is_polar": false, "nearest_neighbours_Å": {"Ti–Ge": 2.5}, "neighbours": {"Ti1": "6 Ge (2 at 2.61, 2 at 2.65 and 2 at 2.72 Å) and 8 Ti at 2.90 to 3.19 Å", "Ti2": "7 Ge at 2.63 to 2.98 Å and 11 Ti at 3.17 to 3.66 Å", "Ti3": "6 Ge at 2.50 to 2.69 Å and 5 Ti at 2.90 to 3.38 Å", "Ge1": "8 Ti at 2.54 to 2.95 Å and 1 Ge at 2.61 Å", "Ge2": "8 Ti at 2.50 to 2.98 Å and 1 Ge at 2.61 Å"}, "lowest_mixture_of_other_formulas": [{"formula": "Ti6Ge5", "space_group": "Ibam", "share_of_atoms": 0.764, "formation_energy_eV_per_atom": -0.708, "structure_is_from": "the Materials Project"}, {"formula": "Ti10Ge7", "space_group": "P-31m", "share_of_atoms": 0.236, "formation_energy_eV_per_atom": -0.738, "structure_is_by_analogy": true}], "energy_above_that_mixture_meV_per_atom": -19}, "structure": {"cell": {"a": 6.822, "c": 12.369}, "sites": [["Ti", "4a", 0.1683, 0.1683, 0], ["Ti", "8b", 0.005, 0.342, 0.2219], ["Ti", "8b", 0.0039, 0.8434, 0.1215], ["Ge", "8b", 0.0354, 0.3017, 0.8168], ["Ge", "8b", 0.1384, 0.8, 0.9183]], "relaxed_in": "r²SCAN", "before_relaxation": {"source": "a guess, made by putting other elements into another crystal's structure, and relaxing or resizing it with learned potentials", "space_group": "P4_12_12", "cell": {"a": 6.839, "c": 12.437}, "sites": [["Ti", "4a", 0.1694, 0.1694, 0], ["Ti", "8b", 0.0053, 0.3438, 0.2219], ["Ti", "8b", 0.0047, 0.8437, 0.1204], ["Ge", "8b", 0.036, 0.3003, 0.8165], ["Ge", "8b", 0.1399, 0.7999, 0.9175]]}}, "notes_on_the_results": {"notes": ["Another structure of this formula, one from the Materials Project in space group Pnma, lies 3 meV per atom below the crystal, which counts as a tie, and has nearly the same volume.", "The relaxed crystal is itself among the listed phases, one built by analogy with a form of Ti₅Si₄.", "No lower state came from starting with parallel or opposed spins."]}, "run_times": {"relaxation_and_ground_state": ["The learned potential PET-MAD, first guess at the structure, which DFT may not use (36 atoms): 10 s on 4 vCPUs (AMD EPYC).", "r²SCAN single point (36 atoms, 16 k-points, spin-polarised): 1.8 min on 4 vCPUs (Intel Xeon).", "r²SCAN single point, 15 runs: from 10 s (36 atoms, 75 k-points, light settings) to 79 s (36 atoms, 75 k-points, spin-polarised, light settings) on 16 vCPUs, summing to 9.1 min.", "r²SCAN relaxation (36 atoms, 64 k-points, 4 steps): 23 s on 16 vCPUs (AMD EPYC).", "r²SCAN single point with band energies (36 atoms, 72 k-points, bands at 63 k-points): 42 s on 16 vCPUs (AMD EPYC).", "Together these used 2.8 vCPU-hours."]}}